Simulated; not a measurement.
{"material": "Ag(001) on LiYF₄(101) (scheelite structure)", "family": "metal films on oxides and halides", "design": {"metal": "Ag(001)", "substrate": "LiYF4(101)"}, "interface": "Ag(001) on LiYF₄(101) (scheelite structure)", "metal_structure": "fcc", "model": "A clean film on a clean face, at 0 K. It is strained to a common cell with at least six of its atoms to a layer, and never to a smaller one or a multiple of that, even where the two lattices match, so it usually meets the face at many different sites. The work of adhesion is the work to part them, or twice the metal's surface energy if that is less. The contact angle follows from it by the Young–Dupré equation.", "method": "r²SCAN+rVV10 with PAW at 450 eV, in the DFT code. The learned potential PET-MAD searched for the face's reconstruction and the film's placing, and DFT relaxed the lowest that it found, with the ceramic's lower half held and the film's outer layers rigid. There is no dipole correction. Each material's crystal and surface energy, and an insulator's band edges, were calculated once beforehand, and aren't among this design's timed runs.", "check_against_measurements": {"summary": "The work of adhesion was compared with published wetting, mostly read at second hand (Harding 1970, Ogino 1973, Li 1992, Gladkikh 2015, and others). Nearly all is of liquid drops, whose works were divided by 0.78, the median ratio of the liquids' measured tensions to the calculated surface energies. On 46 pairs, changes were 0.73 J/m² off, against 0.84 for predicting none, but changes of substrate alone were no better than predicting none, and Fe, Co and Ni on silica came out about 1 J/m² too low. So the least change is supported only for a change of metal. A single contact angle, fitted to all pairs, does better, at 0.60. Pairs that reacted in the laboratory were left out, though some are allowed here, such as Ti on MgO. The angle was not scored, and the height and the barrier are unchecked. Three pairs that were found later, on Y₂O₃ and BaTiO₃, were missed by 0.4 to 0.6 J/m², and leave those figures nearly as they are. Only 16 of the listed crystals were compared, so the rest are unchecked, as are films of Sb, Bi and compounds.", "properties": {"work of adhesion": {"bar": "missed, with an error in a change of 0.73 J/m² where at most 0.45 was allowed, and 73% of signs right where 80% were needed", "least_change_taken_as_resolved": "0.8 J/m²"}}, "failed": {"a work of adhesion's change between two substrates": "an error in a change of 0.68 J/m², against a bar of 0.45 and 0.60 for predicting no change"}}, "work_of_adhesion_J_per_m2": 0.4, "work_to_part_J_per_m2": 0.4, "work_to_part_before_sides_relax_J_per_m2": 0.44, "work_to_part_by_PET_MAD_J_per_m2": 0.26, "given_back_as_sides_relax_J_per_m2": {"film": 0.0, "ceramic": 0.03}, "contact_angle_degrees": 134, "metal_surface_energy_J_per_m2": 1.29, "ceramic_surface_energy_mean_of_both_faces_J_per_m2": 0.81, "first_layer_above_highest_ceramic_atom_angstrom": 2.18, "first_layer_to_nearest_ceramic_atom": {"Ag–F": {"least_angstrom": 2.37, "mean_angstrom": 3.0, "film_atoms": 14, "film_atoms_near_the_least": 4, "near_means_within_angstrom": 0.35}, "Ag–Li": {"least_angstrom": 2.98, "mean_angstrom": 3.33, "film_atoms": 14, "film_atoms_near_the_least": 7, "near_means_within_angstrom": 0.35}, "Ag–Y": {"least_angstrom": 3.84, "mean_angstrom": 4.24, "film_atoms": 14, "film_atoms_near_the_least": 8, "near_means_within_angstrom": 0.35}}, "in_the_top_angstrom_of_a_cell_of_the_bare_face": "2 F and 1 Li", "area_angstrom2": 121.8, "film_principal_strains": [0.0563, -0.0082], "angle_as_laid_between_film_shortest_in_plane_bond_and_face_shortest_repeat_degrees": 0.0, "k_mesh": [4, 2, 1], "electron_barrier_with_HSE06_edges_eV": 3.89, "ceramic_HSE06_gap_on_its_mesh_eV": 10.41, "barrier_range_over_the_middle_atoms_eV": 0.45, "barrier_definition": "The bulk's HSE06 conduction edge, lined up on the electrostatic potential at the slab's middle atoms, less the slab's r²SCAN+rVV10 Fermi level. The range is the span of those atoms' line-ups. That span is between single sites of a thin, relaxed slab, and isn't the mean's error. In 173 test designs the innermost atoms alone moved the mean by at most about 0.25 eV.", "bulk_HSE06_and_r2SCAN_edges_seconds_on_16_CPUs": 134, "crystals": ["LiYF₄ is indexed in I41/a, with a = 5.135 Å, c = 10.692 Å, as DFT relaxed it. It started from the Crystallography Open Database's entry 2001129, which PET-MAD relaxed first."], "structure_relaxed_by_PET_MAD": {"cell_angstrom": [[-4.423, 4.712, 0.0], [-12.582, -14.136, 0.0], [0.0, 0.0, 28.088]], "elements": ["F", "F", "F", "F", "Li", "Li", "Li", "Li", "F", "F", "F", "F", "F", "F", "F", "F", "F", "F", "F", "F", "Y", "Y", "Y", "Y", "Y", "Y", "Y", "Y", "F", "F", "F", "F", "F", "F", "F", "F", "F", "F", "F", "F", "Li", "Li", "Li", "Li", "F", "F", "F", "F", "F", "F", "F", "F", "Li", "Li", "Li", "Li", "F", "F", "F", "F", "F", "F", "F", "F", "F", "F", "F", "F", "Y", "Y", "Y", "Y", "Y", "Y", "Y", "Y", "F", "F", "F", "F", "F", "F", "F", "F", "F", "F", "F", "F", "Li", "Li", "Li", "Li", "F", "F", "F", "F", "Ag", "Ag", "Ag", "Ag", "Ag", "Ag", "Ag", "Ag", "Ag", "Ag", "Ag", "Ag", "Ag", "Ag", "Ag", "Ag", "Ag", "Ag", "Ag", "Ag", "Ag", "Ag", "Ag", "Ag", "Ag", "Ag", "Ag", "Ag", "Ag", "Ag", "Ag", "Ag", "Ag", "Ag", "Ag", "Ag", "Ag", "Ag", "Ag", "Ag", "Ag", "Ag", "Ag", "Ag", "Ag", "Ag", "Ag", "Ag", "Ag", "Ag", "Ag", "Ag", "Ag", "Ag", "Ag", "Ag"], "positions_angstrom": [[-9.444, -6.007, 5.5], [-7.404, -1.295, 5.5], [-11.484, -10.719, 5.5], [-5.364, 3.417, 5.5], [-9.98, -9.963, 6.134], [-7.94, -5.251, 6.134], [-16.442, -9.963, 6.134], [-5.9, -0.539, 6.134], [-13.442, -9.103, 6.428], [-11.402, -4.391, 6.428], [-2.9, 0.321, 6.428], [-4.94, -4.391, 6.428], [-13.123, -6.447, 6.702], [-6.661, -6.447, 6.702], [-15.163, -11.159, 6.702], [-4.621, -1.735, 6.702], [-11.647, -13.045, 6.956], [-9.607, -8.333, 6.956], [-5.528, 1.091, 6.956], [-7.568, -3.621, 6.956], [-10.877, -6.42, 7.017], [-8.837, -1.708, 7.017], [-12.917, -11.132, 7.017], [-2.375, -1.708, 7.017], [-14.122, -7.904, 8.127], [-7.659, -7.904, 8.127], [-3.58, 1.52, 8.127], [-5.619, -3.192, 8.127], [-10.998, -10.724, 8.118], [-8.958, -6.012, 8.118], [-4.878, 3.411, 8.118], [-6.918, -1.301, 8.118], [-11.851, -7.932, 8.408], [-9.811, -3.22, 8.408], [-13.89, -12.644, 8.408], [-3.348, -3.22, 8.408], [-11.546, -5.257, 8.845], [-5.084, -5.257, 8.845], [-13.586, -9.969, 8.845], [-3.044, -0.545, 8.845], [-10.885, -9.275, 9.305], [-8.845, -4.564, 9.305], [-0.343, 0.148, 9.305], [-6.805, 0.148, 9.305], [-15.726, -8.414, 9.685], [-9.264, -8.414, 9.685], [-5.184, 1.01, 9.685], [-7.224, -3.702, 9.685], [-13.69, -6.892, 10.147], [-7.224, -6.882, 10.139], [-3.144, 2.528, 10.153], [-5.182, -2.176, 10.146], [-12.044, -6.07, 10.425], [-5.58, -6.068, 10.428], [-14.075, -10.79, 10.428], [-3.533, -1.362, 10.432], [-9.367, -5.328, 10.944], [-7.324, -0.613, 10.958], [-11.413, -10.046, 10.952], [-0.862, -0.613, 10.974], [-11.111, -7.38, 11.391], [-9.07, -2.668, 11.387], [-13.156, -12.095, 11.425], [-2.61, -2.672, 11.41], [-14.026, -9.344, 11.7], [-11.978, -4.616, 11.677], [-3.481, 0.073, 11.731], [-5.518, -4.628, 11.71], [-10.879, -12.129, 11.652], [-8.832, -7.409, 11.644], [-4.761, 2.007, 11.653], [-6.796, -2.701, 11.646], [-12.067, -8.894, 12.762], [-10.036, -4.186, 12.753], [-1.527, 0.519, 12.806], [-7.995, 0.514, 12.784], [-13.371, -7.038, 12.876], [-6.902, -7.03, 12.876], [-2.84, 2.372, 12.905], [-4.87, -2.335, 12.897], [-16.3, -8.858, 13.124], [-9.839, -8.849, 13.096], [-5.761, 0.559, 13.108], [-7.805, -4.143, 13.092], [-9.504, -6.203, 13.385], [-7.478, -1.511, 13.392], [-11.527, -10.913, 13.4], [-5.436, 3.199, 13.41], [-13.033, -5.388, 13.579], [-6.538, -5.367, 13.549], [-15.031, -10.097, 13.545], [-4.472, -0.662, 13.523], [-13.55, -9.369, 14.288], [-11.535, -4.67, 14.266], [-3.005, 0.034, 14.351], [-5.052, -4.688, 14.326], [-11.386, -4.426, 16.586], [-8.586, -5.453, 16.524], [-10.234, -1.758, 16.563], [-12.563, -7.135, 16.57], [-9.809, -8.135, 16.521], [-13.742, -9.843, 16.589], [-15.338, -6.128, 16.498], [-17.679, -11.496, 16.473], [-14.879, -12.504, 16.525], [-16.548, -8.804, 16.519], [-18.857, -14.189, 16.527], [-16.074, -15.225, 16.557], [-20.029, -16.878, 16.515], [-21.631, -13.156, 16.539], [-12.219, -2.585, 18.514], [-9.41, -3.603, 18.512], [-6.623, -4.593, 18.504], [-13.385, -5.268, 18.507], [-10.58, -6.291, 18.52], [-14.555, -7.966, 18.516], [-11.748, -9.001, 18.514], [-18.504, -9.665, 18.505], [-15.72, -10.663, 18.499], [-12.915, -11.681, 18.513], [-19.664, -12.344, 18.502], [-16.878, -13.339, 18.5], [-20.833, -15.036, 18.513], [-18.041, -16.045, 18.504], [-11.4, -4.438, 20.55], [-8.606, -5.448, 20.55], [-10.234, -1.746, 20.55], [-12.566, -7.131, 20.55], [-9.772, -8.14, 20.55], [-13.731, -9.823, 20.55], [-15.36, -6.121, 20.55], [-17.691, -11.506, 20.55], [-14.897, -12.516, 20.55], [-16.525, -8.814, 20.55], [-18.856, -14.199, 20.55], [-16.062, -15.208, 20.55], [-20.022, -16.891, 20.55], [-21.651, -13.189, 20.55], [-12.214, -2.587, 22.588], [-9.42, -3.597, 22.588], [-6.626, -4.606, 22.588], [-13.38, -5.28, 22.588], [-10.586, -6.289, 22.588], [-14.546, -7.972, 22.588], [-11.752, -8.982, 22.588], [-18.505, -9.655, 22.588], [-15.711, -10.665, 22.588], [-12.917, -11.674, 22.588], [-19.671, -12.348, 22.588], [-16.877, -13.357, 22.588], [-20.836, -15.04, 22.588], [-18.042, -16.05, 22.588]]}, "structure_relaxed_by_DFT": {"cell_angstrom": [[-4.423, 4.712, 0.0], [-12.582, -14.136, 0.0], [0.0, 0.0, 28.088]], "elements": ["F", "F", "F", "F", "Li", "Li", "Li", "Li", "F", "F", "F", "F", "F", "F", "F", "F", "F", "F", "F", "F", "Y", "Y", "Y", "Y", "Y", "Y", "Y", "Y", "F", "F", "F", "F", "F", "F", "F", "F", "F", "F", "F", "F", "Li", "Li", "Li", "Li", "F", "F", "F", "F", "F", "F", "F", "F", "Li", "Li", "Li", "Li", "F", "F", "F", "F", "F", "F", "F", "F", "F", "F", "F", "F", "Y", "Y", "Y", "Y", "Y", "Y", "Y", "Y", "F", "F", "F", "F", "F", "F", "F", "F", "F", "F", "F", "F", "Li", "Li", "Li", "Li", "F", "F", "F", "F", "Ag", "Ag", "Ag", "Ag", "Ag", "Ag", "Ag", "Ag", "Ag", "Ag", "Ag", "Ag", "Ag", "Ag", "Ag", "Ag", "Ag", "Ag", "Ag", "Ag", "Ag", "Ag", "Ag", "Ag", "Ag", "Ag", "Ag", "Ag", "Ag", "Ag", "Ag", "Ag", "Ag", "Ag", "Ag", "Ag", "Ag", "Ag", "Ag", "Ag", "Ag", "Ag", "Ag", "Ag", "Ag", "Ag", "Ag", "Ag", "Ag", "Ag", "Ag", "Ag", "Ag", "Ag", "Ag", "Ag"], "positions_angstrom": [[-9.444, -6.007, 5.5], [-7.404, -1.295, 5.5], [-11.484, -10.719, 5.5], [-5.364, 3.417, 5.5], [-9.98, -9.963, 6.134], [-7.94, -5.251, 6.134], [-16.442, -9.963, 6.134], [-5.9, -0.539, 6.134], [-13.442, -9.103, 6.428], [-11.402, -4.391, 6.428], [-2.9, 0.321, 6.428], [-4.94, -4.391, 6.428], [-13.123, -6.447, 6.702], [-6.661, -6.447, 6.702], [-15.163, -11.159, 6.702], [-4.621, -1.735, 6.702], [-11.647, -13.045, 6.956], [-9.607, -8.333, 6.956], [-5.528, 1.091, 6.956], [-7.568, -3.621, 6.956], [-10.877, -6.42, 7.017], [-8.837, -1.708, 7.017], [-12.917, -11.132, 7.017], [-2.375, -1.708, 7.017], [-14.122, -7.904, 8.127], [-7.659, -7.904, 8.127], [-3.58, 1.52, 8.127], [-5.619, -3.192, 8.127], [-10.998, -10.724, 8.118], [-8.958, -6.012, 8.118], [-4.878, 3.411, 8.118], [-6.918, -1.301, 8.118], [-11.851, -7.932, 8.408], [-9.811, -3.22, 8.408], [-13.89, -12.644, 8.408], [-3.348, -3.22, 8.408], [-11.546, -5.257, 8.845], [-5.084, -5.257, 8.845], [-13.586, -9.969, 8.845], [-3.044, -0.545, 8.845], [-10.885, -9.275, 9.305], [-8.845, -4.564, 9.305], [-0.343, 0.148, 9.305], [-6.805, 0.148, 9.305], [-15.726, -8.414, 9.685], [-9.264, -8.414, 9.685], [-5.184, 1.01, 9.685], [-7.224, -3.702, 9.685], [-13.693, -6.845, 10.092], [-7.234, -6.851, 10.095], [-3.15, 2.551, 10.108], [-5.19, -2.142, 10.095], [-12.039, -6.062, 10.456], [-5.585, -6.059, 10.457], [-14.078, -10.768, 10.46], [-3.543, -1.343, 10.467], [-9.347, -5.342, 10.939], [-7.298, -0.623, 10.946], [-11.366, -10.057, 10.951], [-0.862, -0.618, 10.944], [-11.1, -7.371, 11.407], [-9.06, -2.66, 11.387], [-13.135, -12.07, 11.42], [-2.605, -2.662, 11.402], [-13.906, -9.227, 11.506], [-11.894, -4.534, 11.542], [-3.434, 0.141, 11.629], [-5.434, -4.541, 11.557], [-10.838, -12.132, 11.666], [-8.814, -7.415, 11.664], [-4.749, 2.015, 11.658], [-6.776, -2.702, 11.656], [-12.082, -8.914, 12.757], [-10.04, -4.19, 12.746], [-1.534, 0.537, 12.768], [-8.009, 0.512, 12.763], [-13.351, -7.025, 12.875], [-6.887, -7.013, 12.861], [-2.835, 2.406, 12.86], [-4.853, -2.303, 12.86], [-16.285, -8.884, 13.047], [-9.824, -8.861, 13.067], [-5.753, 0.566, 13.066], [-7.782, -4.152, 13.048], [-9.434, -6.186, 13.396], [-7.434, -1.496, 13.387], [-11.46, -10.912, 13.413], [-5.386, 3.23, 13.396], [-13.229, -5.46, 13.824], [-6.756, -5.444, 13.846], [-15.33, -10.206, 13.92], [-4.616, -0.698, 13.744], [-13.67, -9.476, 14.118], [-11.613, -4.734, 14.128], [-3.035, 0.056, 14.258], [-5.133, -4.698, 14.2], [-11.374, -4.429, 16.468], [-8.572, -5.457, 16.44], [-10.232, -1.778, 16.479], [-12.553, -7.146, 16.471], [-9.806, -8.142, 16.425], [-13.72, -9.842, 16.479], [-15.321, -6.131, 16.407], [-17.671, -11.504, 16.393], [-14.874, -12.498, 16.436], [-16.549, -8.811, 16.448], [-18.846, -14.198, 16.446], [-16.062, -15.249, 16.468], [-20.037, -16.89, 16.401], [-21.619, -13.168, 16.43], [-12.218, -2.595, 18.38], [-9.402, -3.612, 18.377], [-6.611, -4.599, 18.368], [-13.374, -5.278, 18.365], [-10.575, -6.295, 18.385], [-14.546, -7.973, 18.382], [-11.739, -9.002, 18.378], [-18.504, -9.666, 18.376], [-15.711, -10.67, 18.362], [-12.905, -11.68, 18.381], [-19.656, -12.357, 18.371], [-16.866, -13.354, 18.372], [-20.828, -15.046, 18.378], [-18.042, -16.059, 18.363], [-11.393, -4.444, 20.341], [-8.599, -5.454, 20.341], [-10.228, -1.751, 20.341], [-12.559, -7.136, 20.341], [-9.765, -8.146, 20.341], [-13.724, -9.829, 20.341], [-15.353, -6.127, 20.341], [-17.684, -11.512, 20.341], [-14.89, -12.521, 20.341], [-16.518, -8.819, 20.341], [-18.85, -14.204, 20.341], [-16.055, -15.214, 20.341], [-20.015, -16.897, 20.341], [-21.644, -13.194, 20.341], [-12.207, -2.593, 22.378], [-9.413, -3.602, 22.378], [-6.619, -4.612, 22.378], [-13.373, -5.285, 22.378], [-10.579, -6.295, 22.378], [-14.538, -7.978, 22.378], [-11.744, -8.987, 22.378], [-18.498, -9.66, 22.378], [-15.704, -10.67, 22.378], [-12.91, -11.68, 22.378], [-19.664, -12.353, 22.378], [-16.87, -13.363, 22.378], [-20.829, -15.046, 22.378], [-18.035, -16.055, 22.378]]}, "run_times": ["search of a film's placings with PET-MAD (152 atoms): 103 s on 16 vCPUs (AMD EPYC).", "r²SCAN+rVV10 relaxation of a slab, 5 runs (56 to 152 atoms): 57 to 1,357 s each on 16 vCPUs (AMD EPYC, Intel Xeon).", "r²SCAN+rVV10 levels of a slab (152 atoms): 136 s on 16 vCPUs (AMD EPYC)."]}